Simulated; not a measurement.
{"formula": "CaPd2Zn9", "space_group": "I4_1/amd", "property": "orbital make-up of the electronic states", "method": {"name": "r²SCAN, with Löwdin's projections of the states", "program": "our DFT code", "known_error": "In our tests on 61 crystals, our DFT code and VASP agreed within 0.05 eV on a centre and 1 point on a share nine times in ten, but another choice of orbitals often changes a share by 10 to 60% of itself, and typically moves a centre by 0.1 eV, or by 0.3 for an early metal's d and 0.7 for a metal's p."}, "notes": ["Our DFT code projects the states on free atoms' orbitals, made orthogonal by Löwdin's method, and our own script averages over energy, so counts and shares are approximate.", "A shell's centre is the mean energy of the middle 80% of its filled states, over all its element's atoms, and its marks are the means around their 10% and 90% points. Its count includes its share of the bonds, so a formally empty shell has one too.", "In our tests against measurement (in arXiv:1505.05245 and arXiv:2007.11150), r²SCAN put the d states of Zn and Cd 1.6 to 3.2 eV too high.", "Energies are from the Fermi level, and states are counted down to −12 eV, or −17 for Zn 3d. A shell may have gaps between its marks, so its centre is a mean and needn't be a level. Weight in a distant band can pull a mark far out, and the centre too.", "Densities of states are of both spins, and are converged to about 5%, except beside narrow peaks and in dips. Those at the Fermi level are averaged over about 0.1 eV, so beside a steep edge they take in its tail.", "The empty d shell of Ca is projected on for the shares, and not for the counts.", "The d shell of Ca is wide enough to take in part of the neighbours' states, so its weight at the Fermi level can be too high."], "caution": "Some of these results are doubtful; see the notes after them.", "structure": {"origin_choice": 2, "cell": {"a": 10.48, "c": 6.907}, "sites": [["Ca", "4a", 0, 0.75, 0.125], ["Pd", "8d", 0, 0, 0.5], ["Zn", "4b", 0, 0.25, 0.375], ["Zn", "32i", 0.1218, 0.0414, 0.1797]], "relaxed_in": "r²SCAN", "starting_structure": "a calculated one from the Alexandria database"}, "values": {"filled_shells": {"Pd 4d": {"electrons_per_atom": 9.6, "centre_eV": -3.44, "lower_mark_eV": -5.5, "upper_mark_eV": -2.2}, "Zn 3d": {"electrons_per_atom": 10.0, "centre_eV": -7.55, "lower_mark_eV": -8.1, "upper_mark_eV": -7.0}}, "states_at_the_fermi_level_per_eV_per_atom": 0.44, "mean_states_per_eV_per_atom_in_ranges_from_the_fermi_level": {"−1.5 to 0 eV": 0.33, "−0.3 to 0 eV": 0.4, "0 to 0.3 eV": 0.42, "0 to 1.5 eV": 0.26}, "shares_at_the_fermi_level_percent": {"Ca 3d": 15, "Pd 4d": 8, "Zn 3d": 1, "the rest": 76}, "states_at_the_fermi_level_per_eV_per_atom_of_its_element": {"Ca 3d": 0.78, "Pd 4d": 0.22, "Zn 3d": 0.009}}, "ground_state": {"method": "r²SCAN", "program": "our DFT code", "energy_above_hull_meV_per_atom": 14, "magnetic_order": "none"}, "notes_on_the_results": {"notes": ["Within 1.5 eV of the Fermi level the density of states, per eV and atom and averaged over about 0.1 eV, is highest (0.45) at +0.05 eV. Within 1.5 eV of the Fermi level it is lowest (0.18) at +1.05 eV.", "The rest of the states lies in shells that aren't named, such as most elements' outer s, or in no orbital, as between the atoms. At the Fermi level it is so large that the named shells are a poor description. Most metals' empty p shells aren't projected on, so their neighbours' counts and shares take in part of that weight."]}, "run_times": {"this_property": ["Our DFT code, r²SCAN single point with density of states, 2 runs (24 atoms, 6×6×6 k-mesh, 12×12×12 k-mesh for the density of states): 1.7 to 2.1 min each on 16 vCPUs (Intel Xeon).", "Of these, the runs added for the analysis of the shells (methods run: r²SCAN) used 28 vCPU-minutes.", "Of these, the runs added for the analysis of the Fermi level (methods run: r²SCAN) used 33 vCPU-minutes.", "A calculation may also rest on runs that weren't added for it."]}}